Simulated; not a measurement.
{"formula": "Ba3Al2Sn2", "space_group": "Immm", "property": "surface energy and work function", "of": {"face": "(0 0 1)", "termination": "Ba, with Sn at 0.96 Å beneath it as cut"}, "method": {"name": "r²SCAN on a slab", "program": "dft", "known_error": "In our r²SCAN tests, work functions were 0.2 eV too low on average and up to 0.7 (37 faces of 16 crystals), and five elements' mean surface energies within 21% of measurement; compounds' are untested."}, "notes": ["The surface stress is rough: in our test on one face of a metal, it went from 0.8 to 1.9 N/m with the mesh and the thickness.", "The cut breaks 16.4 Ba–Ba (4.50 Å) and 8.2 Ba–Sn (3.78 Å) bonds per nm², for the two new faces together.", "The slab is bare and stoichiometric. A learned potential (PET-OMat) chose its cut and starting positions, from which r²SCAN relaxed it. A reconstruction may have been missed, and no other thickness was tried.", "The values leave out spin–orbit coupling."], "caution": "Some of these results are doubtful; see the notes after them.", "values": {"surface_energy_J_per_m2": 0.31, "work_function_eV": 1.76, "tensile_surface_stress_averaged_over_directions_N_per_m": 0.7, "outer_atoms_move_out_from_slab_middle_A": {"Ba": -0.02}}, "structure": {"cell": {"a": 4.614, "b": 5.286, "c": 20.721}, "sites": [["Ba", "2a", 0, 0, 0], ["Ba", "4j", 0.5, 0, 0.182], ["Al", "4i", 0, 0, 0.4385], ["Sn", "4j", 0.5, 0, 0.3644]], "relaxed_in": "r²SCAN", "starting_structure": "a measured one from the Crystallography Open Database", "slab": {"atoms": 14, "thickness_A": 20.7, "surface_cell": {"a": 4.61, "b": 5.29, "gamma": 90.0}}}, "ground_state": {"method": "r²SCAN", "program": "dft", "energy_above_hull_meV_per_atom": 0, "magnetic_order": "none"}, "notes_on_the_results": {"notes": ["The atoms of so soft a crystal can stay where the learned potential left them, with forces under the limit, so the outer atoms' moves are unsure."]}, "run_times": {"this_property": ["The learned potential PET-OMat, first guess at the structure, which DFT may not use (7 atoms): 10 s on 4 vCPUs (AMD EPYC).", "The learned potential PET-OMat, screening and relaxations of candidate slabs, 3 runs (at most 112 atoms): from 39 s (1 face) to 2.9 min (13 faces) on 16 vCPUs (AMD EPYC), summing to 4.2 min.", "r²SCAN relaxation in a fixed cell, 5 runs (cell with vacuum): from 17 s (14 atoms, 56 k-points, 4 steps) to 2.4 min (56 atoms, 16 k-points, 5 steps) on 16 vCPUs (AMD EPYC), summing to 6.3 min.", "r²SCAN single point, 10 runs: from 14 s (14 atoms, 132 k-points, cell with vacuum) to 1.8 min (56 atoms, 36 k-points, cell with vacuum) on 16 vCPUs (AMD EPYC), summing to 7.2 min.", "Together these used 4.7 vCPU-hours.", "These runs were for 5 cuts of its faces together."]}}